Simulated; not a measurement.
{"formula": "C14H12BrNO4", "space_group": "C2", "property": "Bader charges", "method": {"name": "r²SCAN+rVV10, with Bader's analysis of the density", "program": "our DFT code", "known_error": "In our tests on over 100 crystals, our DFT code's and VASP's mean charges of an element differed by 0.01 e in the median, and by about 0.3 e at most, in perchlorates, where our DFT code's match a calculation with all the electrons."}, "notes": ["Sites are numbered by element in the order of the structure's list, and are given only where an element's atoms differ by 0.05 e or more.", "A Bader charge is not an oxidation state: in a salt it's usually smaller, and in an alloy it also counts how the atoms share the space.", "Our own script averages the atoms' charges, and gives any maximum of the density on a bond between two like atoms of a non-metal or metalloid to those atoms.", "The remaining notes are on the crystal's structure and ground state.", "In a crystal of molecules, the gap in r²SCAN+rVV10 was typically 35 to 45% narrower than by G₀W₀ in our tests."], "values": {"mean_charges_e": {"C": 0.25, "H": 0.24, "O": -1.26, "N": -1.21, "Br": -0.12}, "charges_of_unlike_sites_e": {"C1": -0.03, "C2": -0.04, "C3": -0.02, "C4": -0.02, "C5": -0.01, "C6": -0.03, "C7": 1.68, "C8": 1.78, "C9": 0.29, "C10": 0.01, "C11": -0.01, "C12": -0.12, "C13": 0.03, "C14": 0.03, "H1": 0.06, "H2": 0.05, "H3": 0.04, "H4": 0.52, "H5": 0.06, "H6": 0.54, "H7": 0.12, "H8": 0.52, "H9": 0.66, "H10": 0.07, "H11": 0.07, "H12": 0.11}, "mean_basin_volumes_Å3": {"C": 9.8, "H": 5.4, "O": 16.3, "N": 12.1, "Br": 38.9}}, "structure": {"cell": {"a": 12.641, "b": 7.541, "c": 14.251, "beta": 105.61}, "sites": [["C", "4c", 0.002, 0.0102, 0.227], ["C", "4c", 0.0253, 0.7519, 0.8749], ["C", "4c", 0.0303, 0.6496, 0.204], ["C", "4c", 0.0388, 0.9331, 0.8638], ["C", "4c", 0.0572, 0.9086, 0.307], ["C", "4c", 0.0724, 0.7265, 0.2953], ["C", "4c", 0.1026, 1, 0.4017], ["C", "4c", 0.1298, 0.6071, 0.3783], ["C", "4c", 0.17, 0.4601, 0.6831], ["C", "4c", 0.1795, 0.6405, 0.6688], ["C", "4c", 0.2104, 0.3837, 0.7744], ["C", "4c", 0.2295, 0.1702, 0.162], ["C", "4c", 0.2306, 0.7476, 0.7472], ["C", "4c", 0.2386, 0.9899, 0.1468], ["H", "4c", 0.0059, 0.1517, 0.7629], ["H", "4c", 0.041, 0.5084, 0.1949], ["H", "4c", 0.0586, 0.6897, 0.9454], ["H", "4c", 0.048, 0.2913, 0.6032], ["H", "4c", 0.0801, 1.0143, 0.9255], ["H", "4c", 0.1088, 0.4174, 0.5349], ["H", "4c", 0.1476, 0.6968, 0.5967], ["H", "4c", 0.1758, 0.2432, 0.5987], ["H", "4c", 0.2154, 0.979, 0.5278], ["H", "4c", 0.2047, 0.2416, 0.7839], ["H", "4c", 0.206, 0.932, 0.0754], ["H", "4c", 0.2394, 0.8882, 0.7363], ["O", "4c", 0.0732, 0.1488, 0.4192], ["O", "4c", 0.0756, 0.5476, 0.4318], ["O", "4c", 0.1786, 0.9086, 0.4636], ["O", "4c", 0.2301, 0.5703, 0.3837], ["N", "4c", 0.1219, 0.3469, 0.6003], ["Br", "4c", 0.1588, 0.3169, 0.0545]], "relaxed_in": "r²SCAN+rVV10", "starting_structure": "a measured one from the Crystallography Open Database"}, "ground_state": {"method": "r²SCAN+rVV10", "program": "our DFT code", "energy_above_hull_meV_per_atom": 221, "magnetic_order": "none"}, "notes_on_the_results": {"notes": ["The basins leave out 3% of the cell, where the density is under 0.001 electrons per bohr³.", "The remaining notes are on the crystal's structure and ground state.", "Its volume ends 7% smaller than in the measured structure from which it began. The calculation leaves out thermal and zero-point expansion."]}, "run_times": {"this_property": ["Our DFT code, r²SCAN+rVV10 single point with Bader charges (64 atoms, 64 k-points): 70 s on 16 vCPUs (Intel Xeon)."]}}